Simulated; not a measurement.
{"material": "amorphous B₀.₆Hf₀.₄O₁.₄₆N₀.₁₆ on Si", "family": "amorphous insulators on silicon, germanium and other cubic channels", "design": {"channel": "Si", "host": "B", "guest": "Hf", "share": 0.4, "nitrogen": 0.1}, "what": "one periodic stack of amorphous B₀.₆Hf₀.₄O₁.₄₆N₀.₁₆ and Si(001), with two interfaces", "formula": "Hf20B30N10O86Si88", "method": "A stack is periodic, with two abrupt interfaces on Si(001), and has no native oxide, interlayer, hydrogen or fixed charge. The insulator has just enough extra anions to take the electrons of the faces' cut bonds. The insulator was melted and quenched between the faces by the learned potential PET-MAD, with every mass set to 25 u, under restraints that keep the channel whole, its back bonds free of anions, the anions apart and the film unpolarised. Then r²SCAN relaxed it for up to about eight steps at one k-point, with the channel's inner planes held, and lined up the two sides by the potentials at their atoms. The insulator's edges are medians over 6 cells of the glass alone, which PET-MAD quenched and r²SCAN relaxed. They are from PBE0 with 1/ε∞ of exact exchange, in one snapshot of PET-MAD's zero-point and 300 K vibrations. The channel's edges are HSE06's at r²SCAN's lattice, with the valence edge raised as spin–orbit coupling raises r²SCAN's. The code is our DFT code, but for the channel's lattice and spin–orbit shift and the glass's ε∞, which are VASP's.", "check_against_measurements": {"summary": "This method failed its check, against internal photoemission from one group on 12 channels and photoemission from seven groups on silicon. Between channels, a change in the insulator's conduction edge over the channel's valence edge was 0.68 eV off (root mean square), where 0.5 was allowed and predicting no change gives 0.70. A change of insulator was 0.69 eV off for electrons, against 0.64, and 0.87 for holes, against 0.92. Without silica, both were about twice as far off as predicting no change. Against internal photoemission, the conduction edges of insulators other than silica lay 0.5 eV too low on silicon, on average, and 0.5 eV too high on germanium. Barriers for holes were 0.7 eV too high on average, and Al₂O₃'s and HfO₂'s on silicon 0.9 to 2.3 eV too high. Nine of the alloy channels weren't compared, SiGe among them. The channel's gap, which the barrier for electrons subtracts, is unchecked, as are the density, the permittivity and the bonds.", "properties": {}}, "caveats": ["The potential feels no long-range field, and it sets where the ions near the interface end up, and so the interface's dipole. Melting eight pairs again in r²SCAN moved their mean barriers by up to 0.7 eV, and the standard errors leave that out.", "A stack has a gap if r²SCAN gives it over 0.3 eV at its one k-point. The others are averaged in, and the mean is unsound if they are the majority.", "By our own rule, a cell is partly crystallised if its cations' strongest Bragg peak is over half a perfect crystal's. Glassy ones have 0.15 to 0.4 of it, and some lie between.", "The hybrid's gaps of these glasses can miss those of real films by about 2 eV either way. Silica's is 9.9 eV against a measured 8.9 (Afanas'ev and Stesmans, 2000)."], "this_stack": {"electron_barrier_ev": 1.998, "hole_barrier_ev": 3.633, "r2scan_gap_at_one_k_point_ev": 1.211}, "mean_of_all_stacks": {"electron_barrier_ev": 1.865, "hole_barrier_ev": 3.765, "percent_with_a_gap": 90.0}, "partly_crystallised": false, "strongest_bragg_peak_of_the_cations": 0.16, "mean_atom_of_the_channel_faces": {"bonds_to_insulator_anions": 2.0, "bonds_to_insulator_cations": 0.0, "bonds_along_the_face": 0.0, "share_with_under_four_bonds": 0.0}, "largest_force_left_ev_angstrom": 0.61, "quench_ps": 13.8, "structure_from_learned_potential": {"lattice_angstrom": [[10.88, 0.0, 0.0], [0.0, 10.88, 0.0], [0.0, 0.0, 33.163]], "sites_fractional": [["Si", 0.9792, 0.967, 0.4088], ["Si", 0.2711, 0.2604, 0.4106], ["Si", 0.9766, 0.4623, 0.4129], ["Si", 0.2694, 0.7765, 0.4116], ["Si", 0.4808, 0.9798, 0.4072], ["Si", 0.7638, 0.2658, 0.4059], ["Si", 0.4745, 0.4713, 0.412], ["Si", 0.7703, 0.7641, 0.4094], ["Si", 0.1257, 0.3686, 0.3711], ["Si", 0.3759, 0.1243, 0.3679], ["Si", 0.1251, 0.8698, 0.3678], ["Si", 0.3701, 0.6212, 0.3729], ["Si", 0.6205, 0.3768, 0.3684], ["Si", 0.8768, 0.1195, 0.3696], ["Si", 0.6269, 0.8708, 0.369], ["Si", 0.8796, 0.6179, 0.3717], ["Si", 0.0014, 0.2463, 0.3287], ["Si", 0.2474, 0.0006, 0.3278], ["Si", 0.9996, 0.7437, 0.3284], ["Si", 0.246, 0.5002, 0.3297], ["Si", 0.5007, 0.249, 0.3274], ["Si", 0.7484, 0.9994, 0.3281], ["Si", 0.4977, 0.7443, 0.3295], ["Si", 0.749, 0.5021, 0.3287], ["Si", 0.125, 0.125, 0.2871], ["Si", 0.375, 0.375, 0.2871], ["Si", 0.125, 0.625, 0.2871], ["Si", 0.375, 0.875, 0.2871], ["Si", 0.625, 0.125, 0.2871], ["Si", 0.875, 0.375, 0.2871], ["Si", 0.625, 0.625, 0.2871], ["Si", 0.875, 0.875, 0.2871], ["Si", 0.0, 0.0, 0.2461], ["Si", 0.25, 0.25, 0.2461], ["Si", 0.0, 0.5, 0.2461], ["Si", 0.25, 0.75, 0.2461], ["Si", 0.5, 0.0, 0.2461], ["Si", 0.75, 0.25, 0.2461], ["Si", 0.5, 0.5, 0.2461], ["Si", 0.75, 0.75, 0.2461], ["Si", 0.125, 0.375, 0.205], ["Si", 0.375, 0.125, 0.205], ["Si", 0.125, 0.875, 0.205], ["Si", 0.375, 0.625, 0.205], ["Si", 0.625, 0.375, 0.205], ["Si", 0.875, 0.125, 0.205], ["Si", 0.625, 0.875, 0.205], ["Si", 0.875, 0.625, 0.205], ["Si", 0.0, 0.25, 0.164], ["Si", 0.25, 0.0, 0.164], ["Si", 0.0, 0.75, 0.164], ["Si", 0.25, 0.5, 0.164], ["Si", 0.5, 0.25, 0.164], ["Si", 0.75, 0.0, 0.164], ["Si", 0.5, 0.75, 0.164], ["Si", 0.75, 0.5, 0.164], ["Si", 0.125, 0.125, 0.123], ["Si", 0.375, 0.375, 0.123], ["Si", 0.125, 0.625, 0.123], ["Si", 0.375, 0.875, 0.123], ["Si", 0.625, 0.125, 0.123], ["Si", 0.875, 0.375, 0.123], ["Si", 0.625, 0.625, 0.123], ["Si", 0.875, 0.875, 0.123], ["Si", 0.994, 0.0053, 0.0843], ["Si", 0.2402, 0.2596, 0.0837], ["Si", 0.9965, 0.503, 0.0815], ["Si", 0.2511, 0.7484, 0.0806], ["Si", 0.4972, 0.0013, 0.0814], ["Si", 0.7441, 0.253, 0.0806], ["Si", 0.4936, 0.5011, 0.0807], ["Si", 0.7453, 0.7553, 0.083], ["Si", 0.1133, 0.3753, 0.0395], ["Si", 0.3638, 0.1325, 0.0458], ["Si", 0.1183, 0.8803, 0.0454], ["Si", 0.3649, 0.6174, 0.0362], ["Si", 0.6142, 0.3745, 0.0384], ["Si", 0.8687, 0.1231, 0.0416], ["Si", 0.6177, 0.8717, 0.0397], ["Si", 0.8714, 0.6328, 0.0428], ["Si", 0.0088, 0.2259, 0.9994], ["Si", 0.2188, 0.0275, 0.0074], ["Si", 0.9784, 0.7809, 0.0041], ["Si", 0.2453, 0.4755, 0.9937], ["Si", 0.4563, 0.2692, 0.0007], ["Si", 0.7657, 0.9766, 0.0012], ["Si", 0.5218, 0.7182, 0.9994], ["Si", 0.7324, 0.5221, 0.0039], ["O", 0.0312, 0.1229, 0.8369], ["B", 0.0848, 0.4993, 0.494], ["Hf", 0.0815, 0.2901, 0.8111], ["Hf", 0.1563, 0.8378, 0.5043], ["O", 0.7102, 0.6947, 0.8732], ["O", 0.0571, 0.5887, 0.521], ["O", 0.6303, 0.6203, 0.9852], ["B", 0.7923, 0.3451, 0.7146], ["B", 0.6265, 0.6157, 0.4682], ["O", 0.2901, 0.2348, 0.8998], ["O", 0.3069, 0.8207, 0.749], ["O", 0.074, 0.998, 0.7303], ["O", 0.6443, 0.9198, 0.543], ["O", 0.8427, 0.6237, 0.5242], ["B", 0.4185, 0.7302, 0.9223], ["Hf", 0.8737, 0.5308, 0.7585], ["B", 0.3459, 0.8929, 0.5698], ["O", 0.9128, 0.754, 0.6455], ["O", 0.8279, 0.4562, 0.9719], ["B", 0.1568, 0.0753, 0.4652], ["Hf", 0.3532, 0.6101, 0.8557], ["O", 0.3523, 0.841, 0.6705], ["B", 0.0504, 0.728, 0.8179], ["N", 0.2529, 0.4825, 0.6152], ["N", 0.1184, 0.9839, 0.6511], ["N", 0.9366, 0.2623, 0.9547], ["Hf", 0.1173, 0.9689, 0.8552], ["O", 0.2006, 0.1783, 0.4455], ["B", 0.4644, 0.102, 0.6977], ["B", 0.2543, 0.8151, 0.7897], ["O", 0.1232, 0.131, 0.9881], ["Hf", 0.3474, 0.0792, 0.9239], ["O", 0.9861, 0.7924, 0.5196], ["B", 0.6086, 0.0211, 0.7548], ["O", 0.5717, 0.8479, 0.848], ["Hf", 0.4176, 0.3242, 0.8499], ["B", 0.2766, 0.0854, 0.5323], ["O", 0.7164, 0.0219, 0.9573], ["O", 0.0232, 0.5098, 0.632], ["O", 0.377, 0.8792, 0.4213], ["O", 0.1074, 0.7899, 0.7011], ["O", 0.8263, 0.9901, 0.7016], ["O", 0.499, 0.1649, 0.6638], ["N", 0.7083, 0.239, 0.6146], ["B", 0.7139, 0.2968, 0.8699], ["O", 0.726, 0.9959, 0.7666], ["O", 0.0506, 0.7477, 0.9633], ["B", 0.135, 0.4952, 0.6238], ["O", 0.8655, 0.3646, 0.4235], ["N", 0.2061, 0.0213, 0.5007], ["O", 0.7312, 0.385, 0.7488], ["Hf", 0.2389, 0.9475, 0.7037], ["O", 0.9873, 0.6219, 0.7176], ["Hf", 0.634, 0.1427, 0.9242], ["B", 0.4812, 0.1568, 0.7992], ["N", 0.5709, 0.0449, 0.7162], ["B", 0.1071, 0.6678, 0.7131], ["O", 0.5019, 0.0354, 0.8952], ["Hf", 0.5796, 0.4603, 0.7757], ["Hf", 0.1017, 0.6577, 0.916], ["O", 0.1797, 0.5608, 0.8653], ["O", 0.3464, 0.0887, 0.7109], ["B", 0.647, 0.0933, 0.4591], ["O", 0.4665, 0.527, 0.7382], ["O", 0.4823, 0.1821, 0.9594], ["O", 0.345, 0.0168, 0.5601], ["B", 0.2209, 0.3143, 0.5204], ["O", 0.1408, 0.742, 0.7901], ["O", 0.2938, 0.976, 0.9687], ["O", 0.1739, 0.414, 0.5049], ["O", 0.7714, 0.2392, 0.6968], ["O", 0.0498, 0.0268, 0.9079], ["O", 0.6868, 0.1992, 0.4415], ["Hf", 0.1979, 0.3999, 0.8994], ["O", 0.2458, 0.3504, 0.8278], ["O", 0.9661, 0.4196, 0.793], ["O", 0.0427, 0.3267, 0.8749], ["O", 0.4705, 0.4933, 0.8246], ["O", 0.3727, 0.3651, 0.4268], ["O", 0.2065, 0.747, 0.455], ["B", 0.0324, 0.1009, 0.7491], ["O", 0.3964, 0.1405, 0.8294], ["N", 0.1721, 0.5078, 0.9491], ["O", 0.5436, 0.5375, 0.45], ["O", 0.058, 0.0079, 0.4493], ["B", 0.0595, 0.0584, 0.6248], ["O", 0.9084, 0.1023, 0.7586], ["O", 0.2113, 0.6041, 0.7153], ["O", 0.354, 0.3694, 0.9845], ["Hf", 0.6213, 0.8404, 0.5975], ["O", 0.8751, 0.866, 0.4241], ["Hf", 0.3879, 0.6768, 0.7135], ["O", 0.9474, 0.5891, 0.8961], ["O", 0.5893, 0.2774, 0.8754], ["B", 0.6017, 0.7505, 0.8701], ["O", 0.2412, 0.9404, 0.8063], ["B", 0.6499, 0.7307, 0.6917], ["B", 0.8218, 0.0282, 0.7418], ["B", 0.3939, 0.7796, 0.6366], ["B", 0.7231, 0.6495, 0.5358], ["O", 0.3773, 0.4535, 0.8918], ["B", 0.6893, 0.0229, 0.5276], ["Hf", 0.9733, 0.8919, 0.6769], ["O", 0.716, 0.0375, 0.4873], ["O", 0.1043, 0.1955, 0.7609], ["Hf", 0.6756, 0.1145, 0.6686], ["O", 0.2851, 0.9612, 0.881], ["O", 0.301, 0.7146, 0.91], ["O", 0.2646, 0.8158, 0.5501], ["O", 0.6947, 0.0204, 0.6142], ["N", 0.2681, 0.2152, 0.5336], ["O", 0.7005, 0.6938, 0.4463], ["O", 0.5366, 0.0423, 0.4479], ["B", 0.3317, 0.5631, 0.6301], ["O", 0.6946, 0.6919, 0.5726], ["O", 0.7114, 0.2869, 0.952], ["Hf", 0.4189, 0.9448, 0.8376], ["O", 0.7672, 0.4013, 0.8596], ["O", 0.8711, 0.8762, 0.9903], ["O", 0.0599, 0.7921, 0.8553], ["O", 0.9458, 0.6604, 0.8098], ["O", 0.7422, 0.6446, 0.7018], ["O", 0.0359, 0.4992, 0.4563], ["O", 0.7249, 0.5679, 0.795], ["O", 0.7644, 0.4652, 0.6282], ["Hf", 0.8279, 0.5758, 0.8529], ["B", 0.8236, 0.3356, 0.9593], ["N", 0.4306, 0.8402, 0.5999], ["O", 0.3508, 0.7627, 0.8193], ["O", 0.4633, 0.7732, 0.9571], ["O", 0.6531, 0.7886, 0.6547], ["O", 0.9832, 0.1136, 0.6039], ["O", 0.5, 0.6913, 0.8911], ["O", 0.5559, 0.7507, 0.7174], ["Hf", 0.961, 0.1796, 0.8979], ["B", 0.9568, 0.6718, 0.522], ["Hf", 0.8729, 0.585, 0.6625], ["N", 0.4029, 0.6472, 0.6473], ["B", 0.7382, 0.3544, 0.62], ["O", 0.712, 0.1273, 0.5503], ["O", 0.8803, 0.4292, 0.7035], ["O", 0.5164, 0.2746, 0.7915], ["B", 0.7076, 0.1297, 0.5908], ["O", 0.525, 0.0415, 0.7882], ["O", 0.779, 0.1869, 0.8808], ["O", 0.6314, 0.6164, 0.509]]}, "structure_after_r2scan": {"lattice_angstrom": [[10.88, 0.0, 0.0], [0.0, 10.88, 0.0], [0.0, 0.0, 33.163]], "sites_fractional": [["Si", 0.9855, 0.9682, 0.4103], ["Si", 0.275, 0.2635, 0.4087], ["Si", 0.984, 0.4692, 0.4114], ["Si", 0.2794, 0.7843, 0.4133], ["Si", 0.4849, 0.989, 0.4038], ["Si", 0.7746, 0.2686, 0.409], ["Si", 0.4797, 0.4721, 0.4113], ["Si", 0.7746, 0.7669, 0.4097], ["Si", 0.1294, 0.3722, 0.37], ["Si", 0.3742, 0.1257, 0.3653], ["Si", 0.1298, 0.8704, 0.3691], ["Si", 0.3747, 0.6251, 0.3737], ["Si", 0.6258, 0.3725, 0.3699], ["Si", 0.8815, 0.121, 0.3712], ["Si", 0.6318, 0.8736, 0.369], ["Si", 0.8817, 0.6211, 0.3713], ["Si", 0.0029, 0.2478, 0.3287], ["Si", 0.2462, 0.0, 0.327], ["Si", 0.0022, 0.7466, 0.3284], ["Si", 0.2501, 0.5041, 0.3294], ["Si", 0.5031, 0.2508, 0.327], ["Si", 0.7522, 0.0025, 0.3283], ["Si", 0.5008, 0.7471, 0.3295], ["Si", 0.7501, 0.5017, 0.3291], ["Si", 0.125, 0.125, 0.2871], ["Si", 0.375, 0.375, 0.2871], ["Si", 0.125, 0.625, 0.2871], ["Si", 0.375, 0.875, 0.2871], ["Si", 0.625, 0.125, 0.2871], ["Si", 0.875, 0.375, 0.2871], ["Si", 0.625, 0.625, 0.2871], ["Si", 0.875, 0.875, 0.2871], ["Si", 0.0, 0.0, 0.2461], ["Si", 0.25, 0.25, 0.2461], ["Si", 0.0, 0.5, 0.2461], ["Si", 0.25, 0.75, 0.2461], ["Si", 0.5, 0.0, 0.2461], ["Si", 0.75, 0.25, 0.2461], ["Si", 0.5, 0.5, 0.2461], ["Si", 0.75, 0.75, 0.2461], ["Si", 0.125, 0.375, 0.205], ["Si", 0.375, 0.125, 0.205], ["Si", 0.125, 0.875, 0.205], ["Si", 0.375, 0.625, 0.205], ["Si", 0.625, 0.375, 0.205], ["Si", 0.875, 0.125, 0.205], ["Si", 0.625, 0.875, 0.205], ["Si", 0.875, 0.625, 0.205], ["Si", 0.0, 0.25, 0.164], ["Si", 0.25, 0.0, 0.164], ["Si", 0.0, 0.75, 0.164], ["Si", 0.25, 0.5, 0.164], ["Si", 0.5, 0.25, 0.164], ["Si", 0.75, 0.0, 0.164], ["Si", 0.5, 0.75, 0.164], ["Si", 0.75, 0.5, 0.164], ["Si", 0.125, 0.125, 0.123], ["Si", 0.375, 0.375, 0.123], ["Si", 0.125, 0.625, 0.123], ["Si", 0.375, 0.875, 0.123], ["Si", 0.625, 0.125, 0.123], ["Si", 0.875, 0.375, 0.123], ["Si", 0.625, 0.625, 0.123], ["Si", 0.875, 0.875, 0.123], ["Si", 0.9971, 0.0035, 0.0837], ["Si", 0.2428, 0.2576, 0.0829], ["Si", 0.9989, 0.5017, 0.0815], ["Si", 0.2529, 0.7479, 0.0803], ["Si", 0.499, 0.0005, 0.0813], ["Si", 0.7462, 0.2513, 0.0805], ["Si", 0.496, 0.4994, 0.0803], ["Si", 0.7472, 0.7545, 0.083], ["Si", 0.1176, 0.3769, 0.0384], ["Si", 0.3685, 0.1312, 0.0444], ["Si", 0.1237, 0.8808, 0.0439], ["Si", 0.3706, 0.6191, 0.0354], ["Si", 0.619, 0.3734, 0.0378], ["Si", 0.8729, 0.124, 0.0408], ["Si", 0.6225, 0.8738, 0.0393], ["Si", 0.8757, 0.6334, 0.0432], ["Si", 0.0139, 0.2273, 0.9987], ["Si", 0.2243, 0.0284, 0.0052], ["Si", 0.982, 0.7799, 0.0038], ["Si", 0.2551, 0.4747, 0.9934], ["Si", 0.463, 0.2677, 0.9996], ["Si", 0.7724, 0.9764, 0.0006], ["Si", 0.5308, 0.7189, 0.9992], ["Si", 0.7386, 0.5223, 0.0042], ["O", 0.0474, 0.1346, 0.8314], ["B", 0.1005, 0.5053, 0.4909], ["Hf", 0.0988, 0.3022, 0.8082], ["Hf", 0.1683, 0.852, 0.5062], ["O", 0.7286, 0.6943, 0.8678], ["O", 0.0762, 0.5909, 0.5196], ["O", 0.6371, 0.6193, 0.9847], ["B", 0.8079, 0.3516, 0.7088], ["B", 0.6362, 0.611, 0.4674], ["O", 0.313, 0.2414, 0.8963], ["O", 0.3388, 0.8283, 0.7453], ["O", 0.1045, 0.0233, 0.7239], ["O", 0.6905, 0.8935, 0.5391], ["O", 0.862, 0.6209, 0.5218], ["B", 0.4373, 0.739, 0.9204], ["Hf", 0.8947, 0.5387, 0.7528], ["B", 0.3742, 0.9069, 0.5666], ["O", 0.9576, 0.7451, 0.6421], ["O", 0.8367, 0.4592, 0.9722], ["B", 0.1666, 0.0809, 0.4645], ["Hf", 0.3742, 0.6194, 0.8534], ["O", 0.3763, 0.8465, 0.6659], ["B", 0.0724, 0.7391, 0.8109], ["N", 0.3072, 0.4866, 0.6131], ["N", 0.1458, 0.9711, 0.6458], ["N", 0.9441, 0.2648, 0.9531], ["Hf", 0.1383, 0.9825, 0.8485], ["O", 0.2018, 0.1851, 0.4437], ["B", 0.492, 0.0998, 0.6877], ["B", 0.283, 0.8212, 0.7859], ["O", 0.1266, 0.1317, 0.9871], ["Hf", 0.3593, 0.0832, 0.9209], ["O", 0.0006, 0.7939, 0.522], ["B", 0.6349, 0.0373, 0.7478], ["O", 0.5992, 0.859, 0.8445], ["Hf", 0.439, 0.3327, 0.846], ["B", 0.3013, 0.0965, 0.5285], ["O", 0.7238, 0.0264, 0.9569], ["O", 0.0771, 0.5008, 0.631], ["O", 0.3863, 0.889, 0.4222], ["O", 0.1195, 0.8015, 0.7052], ["O", 0.8563, 0.0076, 0.6946], ["O", 0.5284, 0.1513, 0.6517], ["N", 0.7749, 0.2221, 0.6045], ["B", 0.7329, 0.3024, 0.8678], ["O", 0.7554, 0.0266, 0.7595], ["O", 0.0553, 0.741, 0.9633], ["B", 0.1898, 0.493, 0.6228], ["O", 0.8748, 0.372, 0.424], ["N", 0.2241, 0.0315, 0.4993], ["O", 0.7497, 0.3956, 0.7429], ["Hf", 0.264, 0.9535, 0.6997], ["O", 0.0277, 0.6091, 0.7127], ["Hf", 0.6474, 0.1475, 0.9226], ["B", 0.5069, 0.1655, 0.7941], ["N", 0.5973, 0.0495, 0.7085], ["B", 0.1373, 0.6747, 0.709], ["O", 0.5169, 0.041, 0.8923], ["Hf", 0.6015, 0.4684, 0.7725], ["Hf", 0.122, 0.6604, 0.9166], ["O", 0.2018, 0.5694, 0.8637], ["O", 0.3735, 0.0933, 0.7012], ["B", 0.653, 0.1014, 0.4564], ["O", 0.4909, 0.5369, 0.7349], ["O", 0.4937, 0.1834, 0.9577], ["O", 0.377, 0.0291, 0.5553], ["B", 0.2422, 0.3196, 0.5146], ["O", 0.1721, 0.7432, 0.7858], ["O", 0.2981, 0.9821, 0.9653], ["O", 0.1869, 0.4156, 0.4995], ["O", 0.7707, 0.2541, 0.6886], ["O", 0.0809, 0.0431, 0.9029], ["O", 0.7202, 0.2057, 0.4502], ["Hf", 0.2214, 0.4066, 0.8966], ["O", 0.2645, 0.3567, 0.8257], ["O", 0.9767, 0.429, 0.7918], ["O", 0.0638, 0.334, 0.8734], ["O", 0.4898, 0.5028, 0.8209], ["O", 0.3763, 0.367, 0.4258], ["O", 0.2198, 0.7596, 0.4578], ["B", 0.0627, 0.1269, 0.7419], ["O", 0.4228, 0.1477, 0.8246], ["N", 0.1882, 0.509, 0.9473], ["O", 0.5496, 0.5361, 0.4496], ["O", 0.065, 0.0095, 0.4511], ["B", 0.1172, 0.0258, 0.6098], ["O", 0.9365, 0.1337, 0.7487], ["O", 0.2477, 0.6236, 0.7049], ["O", 0.3606, 0.3671, 0.9827], ["Hf", 0.6542, 0.8288, 0.5934], ["O", 0.8803, 0.8672, 0.4252], ["Hf", 0.4253, 0.6902, 0.7091], ["O", 0.9713, 0.6022, 0.8902], ["O", 0.6078, 0.2835, 0.8722], ["B", 0.6246, 0.7588, 0.8662], ["O", 0.2655, 0.9481, 0.8013], ["B", 0.6952, 0.7307, 0.6872], ["B", 0.8505, 0.0551, 0.7338], ["B", 0.4263, 0.7901, 0.6321], ["B", 0.7422, 0.6354, 0.5343], ["O", 0.4001, 0.4618, 0.8885], ["B", 0.7159, 0.9997, 0.5207], ["Hf", 0.9987, 0.8931, 0.6723], ["O", 0.6927, 0.009, 0.4804], ["O", 0.1338, 0.2184, 0.7567], ["Hf", 0.705, 0.1115, 0.6596], ["O", 0.3049, 0.9688, 0.8759], ["O", 0.3191, 0.7207, 0.9084], ["O", 0.284, 0.8317, 0.5504], ["O", 0.7381, 0.0086, 0.6073], ["N", 0.2987, 0.2269, 0.5293], ["O", 0.7038, 0.6962, 0.4463], ["O", 0.5434, 0.0844, 0.4369], ["B", 0.3845, 0.5709, 0.6265], ["O", 0.7139, 0.6694, 0.5725], ["O", 0.7192, 0.2944, 0.9495], ["Hf", 0.4439, 0.9547, 0.8348], ["O", 0.7865, 0.4072, 0.857], ["O", 0.8758, 0.8748, 0.9884], ["O", 0.0723, 0.8131, 0.8458], ["O", 0.9692, 0.669, 0.8025], ["O", 0.7865, 0.6425, 0.6976], ["O", 0.0458, 0.5123, 0.4541], ["O", 0.747, 0.5755, 0.7906], ["O", 0.8244, 0.4495, 0.6202], ["Hf", 0.8523, 0.5798, 0.8472], ["B", 0.8319, 0.3404, 0.9578], ["N", 0.4621, 0.8516, 0.5957], ["O", 0.3775, 0.7722, 0.8162], ["O", 0.4795, 0.7768, 0.9561], ["O", 0.7029, 0.7926, 0.6513], ["O", 0.0718, 0.0685, 0.5787], ["O", 0.5187, 0.7078, 0.8882], ["O", 0.5989, 0.7512, 0.7123], ["Hf", 0.98, 0.1893, 0.8961], ["B", 0.9751, 0.6725, 0.5214], ["Hf", 0.9198, 0.5743, 0.6572], ["N", 0.4515, 0.6602, 0.6428], ["B", 0.8015, 0.3385, 0.6105], ["O", 0.7576, 0.1031, 0.5412], ["O", 0.9074, 0.4247, 0.6998], ["O", 0.5401, 0.2845, 0.7873], ["B", 0.7617, 0.111, 0.5818], ["O", 0.5507, 0.0529, 0.7812], ["O", 0.7977, 0.1932, 0.8792], ["O", 0.6501, 0.6013, 0.508]]}, "definitions": "The barrier for holes is the channel's valence edge less the insulator's, and that for electrons is the insulator's conduction edge less the channel's. By our own rule, the glass's valence edge passes over one filled level for every 20 anions, which in oxides usually puts it 0.2 to 0.7 eV under the highest, and with nitrogen can put it further. Its conduction edge passes over up to as many empty levels that are spread over fewer than ten atoms.", "run_times": ["r²SCAN and HSE06 on the channel's crystal in our DFT code (8 atoms): 26 s on 16 vCPUs (Intel Xeon).", "melt, quench and vibrations of the glass with PET-MAD, 6 runs (118 atoms): 1,374 to 3,660 s each on 4 vCPUs (AMD EPYC, Intel Xeon).", "r²SCAN relaxation of the glass in our DFT code, 6 runs (118 atoms): 161 to 790 s each on 16 vCPUs (AMD EPYC, Intel Xeon).", "levels of the glass in our DFT code, once with HSE06 and twice with dielectric-dependent PBE0, 6 runs (118 atoms): 433 to 765 s each on 16 vCPUs (AMD EPYC, Intel Xeon).", "melt and quench of the insulator on the channel with PET-MAD, 10 runs (234 atoms): 495 to 1,860 s each on 16 vCPUs (AMD EPYC, Intel Xeon).", "r²SCAN relaxation of the stack in our DFT code, 10 runs (234 atoms): 176 to 423 s each on 16 vCPUs (AMD EPYC, Intel Xeon)."]}